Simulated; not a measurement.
{"formula": "BaZn2O3", "space_group": "Immm", "property": "point defect", "of": {"defect": "interstitial H"}, "method": {"name": "r²SCAN supercell at one k-point, searched from several starting structures in PBEsol, relaxed in VASP, given its energies by single points in our DFT code, corrected for its size, and set against HSE06's band edges", "program": "VASP 6.6.1 for the supercells' structures, with our DFT code for their energies, our DFT code for the band edges and the permittivity, and pydefect 0.10.1 for the correction", "known_error": "Hydrogen's levels were 0.07 eV from measured ones on average in eight semiconductors, though in wide gaps it came out deep where a shallow state is also seen; formation energies were 0.5 eV off for Schottky and Frenkel pairs, nearly all in halides, and a like calculation of neutral oxygen vacancies was 0.8 eV off. All those tests but the oxygen vacancies' had VASP's energies for the supercells, and not our DFT code's. The cells weren't relaxed again in our DFT code, which would usually change the energies only slightly."}, "notes": ["Charges from +1 to −1 were calculated, in a supercell of 54 atoms whose images lie 9.9 Å apart. There, at one mean-value k-point, away from Γ, VASP relaxed 13 defect structures with PBEsol, and then, with r²SCAN, the best at each charge that the defect held. A relaxation stops, often at its first step in the second functional, once it is predicted to gain under 4 meV more in the first or 8 meV in the second, and that gain is counted. One that runs out of steps may have up to 50 meV left. The size correction (after Kumagai and Oba) uses a static permittivity of 16 to 39 by axis.", "Only its likeliest places were calculated, so a lower one may have been missed. Only the nearest neighbours are listed, so longer bonds may be left out. HSE06 often makes so wide a gap too narrow, by a few tenths of an eV or, in the widest, by over 2 eV, so levels may lie further from one edge or both than is given, and one just inside the true gap may be missed. The edges' error also passes into the formation energies of charged states, and of those with a shallow or localised carrier.", "The remaining notes are on the crystal's structure and ground state.", "The gap of an oxide of Zn, Cd, In or tetravalent Sn in r²SCAN is often half the real one."], "values": {"host_band_gap_eV": 3.15, "stable_charges": [1, -1], "transition_levels": [{"charges": "+1/-1", "above_valence_band_eV": 2.84, "below_conduction_band_eV": 0.31}], "formation_energy_with_fermi_level_at_valence_band_top_eV": {"+1": -0.94, "-1": 4.74}, "formation_energy_with_fermi_level_in_mid_gap_eV": 0.63, "growth_for_these_energies": {"favours_the_defect": "most", "chemical_potentials_from_elements_at_0_K_eV": {"H": -0.71}, "in_equilibrium_with": ["H₂ gas at 1000 K and 1 bar"]}}, "structure": {"cell": {"a": 3.531, "b": 4.31, "c": 10.47}, "sites": [["Ba", "2a", 0, 0, 0], ["Zn", "4i", 0, 0, 0.3111], ["O", "2c", 0.5, 0.5, 0], ["O", "4j", 0.5, 0, 0.2146]], "relaxed_in": "r²SCAN", "starting_structure": "a calculated one from the Alexandria database"}, "ground_state": {"method": "r²SCAN", "program": "our DFT code", "energy_above_hull_meV_per_atom": 23, "magnetic_order": "none"}, "notes_on_the_results": {"notes": ["Aligned by the mean electrostatic potential, HSE06's valence-band top lies 0.84 eV below r²SCAN's, and its conduction-band bottom 0.24 eV above r²SCAN's, whose gap is 2.07 eV with the supercell's settings. Unless it is said below, a deep level stays put while those edges move, so its depth changes by that edge's shift.", "The formation energies and levels are from single points in our DFT code with r²SCAN, at the same k-point, on the structures that VASP relaxed: the perfect cell's and the defect's at charges of +1, 0 and −1. The elements' energies are our DFT code's too, as the chemical potentials are. The structures, the spins and the orbitals that decide which states count are VASP's. So are r²SCAN's own gap and band edges above.", "The level (+1/−1) takes more than one electron at once (negative U), and there the charge 0 lies 0.30 eV higher by a hydrogen-like estimate.", "At a charge of +1, it has 1 O at 1.00 Å. At a charge of −1, it has 2 Zn at 1.78 Å and 2 Ba at 2.48 Å.", "H₂ is taken as no richer than at 1000 K and 1 bar, and all else is at 0 K. Steam and hydrogen's other gaseous compounds are counted only as solids at 0 K, so in a crystal that hydrogen reduces easily the true formation energy is higher. With the Fermi level less than 0.94 eV above the valence-band top its energy is below zero, so it would form until it had pushed the Fermi level back."]}, "run_times": {"this_property": ["Our DFT code, r²SCAN single point, 5 runs: from 3 s (6 atoms, 128 k-points) to 64 s (55 atoms, 1 k-point, spin-polarised) on 4 vCPUs, summing to 2.7 min.", "Our DFT code, HSE06 single point (6 atoms, 128 k-points): 16 s on 16 vCPUs (AMD EPYC).", "Our DFT code, r²SCAN single point with band energies (6 atoms, 243 k-points, bands at 4 k-points): 7 s on 4 vCPUs (Intel Xeon).", "Our DFT code, r²SCAN DFPT Γ-point phonons, permittivity and Born charges with their ground state (6 atoms, 200 k-points, further k-points of its own for the field's response): 15 s on 16 vCPUs (AMD EPYC).", "pydefect, finite-size charge corrections, 13 runs: 2 to 3 s each on 4 vCPUs (AMD EPYC), summing to 29 s.", "Its runs, timed or not, include those on the perfect crystal, and any on an element, but not those behind its hull of competing phases."]}}